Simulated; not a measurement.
{"formula": "Ti4NbPt5", "space_group": "P4/mmm", "property": "magnetic ground state among collinear orders", "method": {"name": "r²SCAN", "program": "dft", "known_error": "On metals with no moment on V to Ni or in an f shell in our tests, it told rightly whether a magnet has a net moment or is an antiferromagnet in 4 of 7, gave moments to 7 of 18 that have no magnetic order, and made weak magnets' moments several times too large. Its competing phases and elements may have used any of our builds. Put on one zero, their energies agreed within 0.13 meV per atom in nine of ten, but about one magnetic run in fifty ended in another state."}, "notes": ["The moments are spins alone, and a site's is that within a sphere whose radius is about 0.4 of its atom's shortest bond.", "A label such as Ti1 counts that element's sites, in the structure's order.", "The values with spin–orbit coupling rest on a further run, with no atom moved and the spins started along c. All the others leave it out.", "r²SCAN can give a metal moments that are too large, or that the real one lacks, and can choose the wrong order."], "caution": "Some of these results are doubtful; see the notes after them.", "structure": {"cell": {"a": 2.812, "c": 19.628}, "sites": [["Ti", "2g", 0, 0, 0.2032], ["Ti", "2g", 0, 0, 0.4011], ["Nb", "1a", 0, 0, 0], ["Pt", "1d", 0.5, 0.5, 0.5], ["Pt", "2h", 0.5, 0.5, 0.1046], ["Pt", "2h", 0.5, 0.5, 0.3026]], "relaxed_in": "r²SCAN", "starting_structure": "a calculated one from the Alexandria database"}, "values": {"magnetic_order": "antiferromagnetic", "kind_of_order_is_decided_in_this_method": false, "net_moment_μB_per_formula_unit": 0.0, "site_moments_μB": {"Ti1": [0.61, -0.61], "Ti2": [0.62, -0.62]}, "with_spin_orbit": {"sizes_of_spin_moments_μB": {"Ti": 0.62}}, "without_it_on_the_same_k_points": {"sizes_of_spin_moments_μB": {"Ti": 0.62}}, "list_of_orders": [{"order": "the ground state's order (spins opposed in all of the Ti2–Ti2 pairs at 3.88 Å, all of the Ti1–Ti2 pairs at 3.89 Å and all of the Ti1–Ti1 pairs at 7.98 Å)", "energy_meV_per_magnetic_atom": -7.5}, {"order": "spins opposed in all of the Ti2–Ti2 pairs at 3.88 Å, all of the Ti1–Ti2 pairs at 3.89 Å and none of the Ti1–Ti1 pairs at 7.98 Å", "energy_meV_per_magnetic_atom": -7.4}, {"order": "spins opposed in none of the Ti2–Ti2 pairs at 3.88 Å, all of the Ti1–Ti2 pairs at 3.89 Å and all of the Ti1–Ti1 pairs at 7.98 Å", "energy_meV_per_magnetic_atom": -5.4}, {"order": "parallel spins", "energy_meV_per_magnetic_atom": 0}]}, "ground_state": {"method": "r²SCAN", "program": "dft", "energy_above_hull_meV_per_atom": 14}, "notes_on_the_results": {"notes": ["By their coarse meshes of k-points, the list's energies can be several meV off.", "The magnetic order is undecided, since the lowest states are too close to rank with confidence. One of them has a net moment of 1.4 μB per formula unit, and the values are for another. Spins are parallel out to 2.81 Å, and opposed in all of the Ti2–Ti2 pairs at 3.88 Å and in all of the Ti1–Ti2 pairs at 3.89 Å. The spins form alternating (001) layers, 3.9 to 8.0 Å apart.", "This is the lowest state found from 28 collinear starts. The list's distances and energies, per Ti, are from rougher runs with fewer k-points, on the structure relaxed from parallel spins. With the full k-points, and relaxed only where that promised a gain, this state lies 7.8 meV per Ti below parallel spins. Relaxing this order promised next to no gain, so its structure is the one to which the parallel start relaxed. The list leaves out further states, from −4.8 up."]}}